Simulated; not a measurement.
{"formula": "Mg2GeS4", "space_group": "I-42m", "property": "band gap under pressure", "method": {"name": "r²SCAN, from cells of slightly less and more volume with the shape and atoms relaxed, at 0 K", "program": "dft", "known_error": "In our tests of r²SCAN on nine mostly stiff crystals without moments, the gap's dE/d ln V was on average 1.0 eV from the measured one and its dE/dP 7 meV per GPa, though a soft crystal's error per GPa can be many times that."}, "notes": ["The remaining notes are on the crystal's structure and ground state.", "The gap in r²SCAN is typically 20 to 30% too narrow, by our tests."], "caution": "Some of these results are doubtful; see the notes after them.", "values": {"gap_slope_with_pressure_meV_per_GPa": 9.0, "gap_slope_with_log_volume_eV": -0.33, "least_direct_gap_slope_with_log_volume_eV": -1.82, "hydrostatic_bulk_modulus_GPa": 36.2}, "structure": {"cell": {"a": 5.933, "c": 9.574}, "sites": [["Mg", "4d", 0, 0.5, 0.25], ["Ge", "2a", 0, 0, 0], ["S", "8i", 0.2275, 0.2275, 0.1175]], "relaxed_in": "r²SCAN", "starting_structure": "a calculated one from the Alexandria database"}, "ground_state": {"method": "r²SCAN", "program": "dft", "energy_above_hull_meV_per_atom": 58, "band_gap_eV": 3.28, "magnetic_order": "none"}, "notes_on_the_results": {"notes": ["With 2% less and more volume (steps of 0.02 in ln V), and the shape and atoms relaxed, the pressure changes by +0.75 and −0.70 GPa, which is a bulk modulus of 36.2 GPa. Each 1% of volume changes a by 0.27% and c by 0.45%.", "The r²SCAN gap changes by +4 meV when squeezed and by −9 meV when stretched, so dE/d ln V is −0.33 eV and dE/dP is 9.0 meV per GPa. The two sides differ, so that slope is rough.", "The least direct gap changes by +35 meV when squeezed and by −38 meV when stretched, so its dE/d ln V is −1.82 eV and its dE/dP is 50.2 meV per GPa.", "A slope of under 1 eV in the volume is within the method's error, so even its sign is unsure.", "The remaining notes are on the crystal's structure and ground state.", "The crystal lies 58 meV per atom above another structure of this formula, one from the Materials Project in space group Pnma."]}, "run_times": {"this_property": ["r²SCAN relaxation in a fixed cell, 5 runs (7 atoms, 245 k-points): from 11 s (1 step) to 28 s (4 steps) on 4 vCPUs (Intel Xeon), summing to 92 s.", "r²SCAN single point with band energies, 3 runs (7 atoms, 75 k-points, bands at 40 k-points): 9 to 12 s each on 4 vCPUs (Intel Xeon), summing to 30 s.", "Together these used 8.1 vCPU-minutes."]}}